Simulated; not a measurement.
{"formula": "KTiVBr6", "space_group": "C2/c", "property": "orbital make-up of the electronic states", "method": {"name": "r²SCAN+U+rVV10 (U = 1.4 eV on Ti and 1 eV on V), with Löwdin's projections of the states", "program": "our DFT code", "known_error": "In our tests on eleven compounds of Cr to Ni, VASP's U, which acts on other orbitals than our DFT code's, gave the d states 1 to 9 points more of the valence edge, in one made the lowest empty state another band's, and moved the d states' centre up by up to 0.4 eV and the anion's p down by up to 0.6 in the five where those were compared, while another choice of orbitals often changes a share by 10 to 60% of itself."}, "notes": ["Our DFT code projects the states on free atoms' orbitals, made orthogonal by Löwdin's method, and our own script averages over energy, so counts and shares are approximate.", "A shell's centre is the mean energy of the middle 80% of its filled states, over all its element's atoms, and its marks are the means around their 10% and 90% points. Its count includes its share of the bonds, so a formally empty shell has one too.", "Energies are from the valence-band top, and states are counted down to −17 eV. A shell may have gaps between its marks, so its centre is a mean and needn't be a level. Weight in a distant band can pull a mark far out, and the centre too.", "The U lowers the filled states of the shell that it acts on and raises the empty ones, so these figures depend on its size.", "The shares of the highest filled and the lowest empty state are means over any states that are degenerate with them. Those within 0.3 eV can differ, since a flatter band nearby can outweigh that state.", "The rest of the states lies in shells that aren't named, such as most elements' outer s, or in no orbital, as between the atoms. Most metals' empty p shells aren't projected on, so their neighbours' counts and shares take in part of that weight.", "These states are calculated without spin–orbit coupling, which would split Br 4p.", "The remaining notes are on the crystal's structure and ground state.", "The crystal's structure is within 0.1 Å of space group P-31c.", "In our tests on five chlorides and bromides, the gap in r²SCAN with a U was up to 1.5 eV too narrow.", "r²SCAN+U+rVV10 can choose the wrong magnetic order, or give one to a crystal that really has none.", "With a U, an order of the d orbitals can distort a crystal far more than it really does."], "caution": "The crystal's structure or ground state is in some doubt; see the notes after the results.", "values": {"filled_shells": {"K 3p": {"electrons_per_atom": 6.0, "centre_eV": -13.35, "lower_mark_eV": -13.4, "upper_mark_eV": -13.3}, "Ti 3d": {"electrons_per_atom": 2.4, "centre_eV": -2.55, "lower_mark_eV": null, "upper_mark_eV": -0.6}, "V 3d": {"electrons_per_atom": 3.7, "centre_eV": -0.79, "lower_mark_eV": -3.6, "upper_mark_eV": 0.0}, "Br 4p": {"electrons_per_atom": 5.5, "centre_eV": -2.99, "lower_mark_eV": -4.3, "upper_mark_eV": -1.9}}, "shares_within_0.3_eV_of_the_valence_band_top_percent": {"V 3d": 82, "Br 4p": 14, "Ti 3d": 3, "the rest": 1}, "shares_within_0.3_eV_of_the_conduction_band_bottom_percent": {"Ti 3d": 86, "Br 4p": 11, "V 3d": 1, "the rest": 2}, "shares_of_the_highest_filled_state_percent": {"V 3d": 76, "Br 4p": 19, "Ti 3d": 4, "the rest": 1}, "shares_of_the_lowest_empty_state_percent": {"Ti 3d": 85, "Br 4p": 11, "V 3d": 1, "the rest": 3}, "other_spins_edge_below_the_valence_band_top_eV": 1.64, "other_spins_edge_above_the_conduction_band_bottom_eV": 0.73, "top_and_bottom_have_opposite_spins": false}, "structure": {"cell": {"a": 6.782, "b": 11.735, "c": 14.052, "beta": 90.09}, "sites": [["K", "4a", 0, 0, 0], ["Ti", "4e", 0, 0.3335, 0.25], ["V", "4e", 0, 0.6689, 0.25], ["Br", "8f", 0.1325, 0.4988, 0.3558], ["Br", "8f", 0.1796, 0.186, 0.356], ["Br", "8f", 0.1876, 0.183, 0.8577]], "relaxed_in": "r²SCAN+U+rVV10 (U = 1.4 eV on Ti and 1 eV on V)", "starting_structure": "a calculated one from the Alexandria database"}, "ground_state": {"method": "r²SCAN+U+rVV10", "program": "our DFT code", "energy_above_hull_meV_per_atom": 22, "magnetic_order": "ferromagnetic", "kind_of_order_is_decided_in_this_method": false}, "notes_on_the_results": {"notes": ["Part of Ti 3d lies far down, among the s bands, which pull its lower mark down to −6.0 eV, so that isn't given as a value.", "The highest energy at which K 3p holds most of the states is −13.31 eV, and the next band begins 8.35 eV above that.", "The remaining notes are on the crystal's structure and ground state.", "The crystal's relaxation began in space group P-31c with 18 atoms in the primitive cell, and didn't keep that symmetry.", "The magnetic order is undecided, since the lowest states are too close to rank with confidence.", "The electrons with a U may settle in several states, and this is the lowest that a search found in this cell."]}, "run_times": {"this_property": ["Our DFT code, r²SCAN+U+rVV10 single point with density of states (18 atoms, 75 k-points, 400-point k-mesh for the density of states, spin-polarised): 3.5 min on 16 vCPUs (Intel Xeon)."]}}